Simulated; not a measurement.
{"material": "A free film of polar orthorhombic (Pca2₁) Hf0.5Zr0.5O2 with (001) faces, 6 layers of cations thick, at its crystal's own lattice, with 1 × (O replaced by 2 F) on each face of the cell", "series": ["A free film of polar orthorhombic (Pca2₁) Hf0.5Zr0.5O2 with (001) faces, 6 layers of cations thick, at its crystal's own lattice, with both faces ended alike. What changes is the ending.", "A free film of a compound in the phase polar orthorhombic (Pca2₁) with (001) faces, 6 layers of cations thick, at its crystal's own lattice, with 1 × (O replaced by 2 F) on each face of the cell. What changes is the compound.", "A free film of Hf0.5Zr0.5O2 with faces that come from the fluorite cube's {100}, 6 layers of cations thick, at its crystal's own lattice, with 1 × (O replaced by 2 F) on each face of the cell. What changes is the phase and its face.", "A free film of polar orthorhombic (Pca2₁) Hf0.5Zr0.5O2 with (001) faces, 6 layers of cations thick, at its crystal's own lattice, with n × (O replaced by 2 F) on each face of the cell. What changes is the number n."], "method": "Plane-wave PAW DFT in VASP 6.6.1, with static nuclei and a 600 eV cutoff, on a neutral periodic film of Zr6Hf6O22F4 with 14 Å of vacuum and a dipole correction. It was cut from the crystal's r²SCAN+rVV10 structure (indexed on a cell of 5.249, 5.038 and 5.061 Å at 90.0°, 90.0° and 90.0°), with a face of 5.038 × 5.249 Å at 90.0°. Hf and Zr fill alternate planes, which cross the film. Energies are on a 2×2 k-mesh that is shifted off Γ. Levels are on a 2×2 one with Γ, which can miss a band's edge, and so are HSE06's energies, as differences from r²SCAN+rVV10's. One-shot HSE06 is HSE06's energy and levels on r²SCAN+rVV10's orbitals, without self-consistency. There is no vibrational energy, substrate or electrode. The learned potential PET-MAD, with an electrostatic term of ours, relaxed 865 arrangements of a face on 1 cut of the crystal, with the inside held, and then 78 whole films. It also relaxed 2 starts made from the forms that like films take at another thickness or strain, in a smaller cell or in a like compound, or from its own with Hf and Zr exchanged. This film comes from such a start. With steps from PET-MAD, r²SCAN+rVV10 relaxed 5 structures, and this is the lowest. The others ended +0.07, +0.64, +0.80 and +1.89 eV from it. One that only DFT keeps may have little or no barrier against leaving its phase. No larger cell was searched, and no other phase unless this film or a like one fell into it. Every atom was free, with no symmetry. The other functionals' values are single points on that structure and on its crystal's. By our own marks, a film keeps its phase if at most a twentieth of its middle layers' bonds break, as few are new, and as vectors they lie within 0.35 Å of the crystal's on average. A bond that moves by over 1.2 Å counts as broken.", "known_errors": ["We have no measured energy for this sort of ending.", "The crystals' ionisation energies in HSE06, one-shot or self-consistent, against 9 from photoemission on oxides and GaN: 7% off on average (our mark is 10%), and 3 are too large in size; the changes between them are 71% off (mark 50%), and 24 of 27 go the right way. This missed our marks.", "A search with twice the effort, from another seed, found a lower form, by over 0.02 J/m², in 3 of 34 films with an ending or moved ions that keep their phase. The largest gain was 0.09 J/m², or 8% of their mean surface energy.", "The records give the forms so found, but a film with no such start may have missed as much.", "In PBEsol, Quantum ESPRESSO's energies for each area differ from VASP's by 1.1% on average, in 82 of our bare films.", "On average over the 306 of our bare Hf0.5Zr0.5O2 films that had both, one-shot HSE06 differs from self-consistent HSE06 by 0.2% in the energy for each area, +0.05 eV (+0.6%) in the ionisation energy and +0.13 eV (+2.4%) in the gap."], "doubts": ["Some of these results are doubtful; see the notes after them."], "thickness_at_the_crystal's_density_nm": 1.52, "r²SCAN+rVV10_phase": "Of the 42 bonds that its middle has as cut, it has broken 19, and it has made 6 new. As vectors they lie 1.17 Å from the crystal's. The coordination there is 6.7. So it has left its phase, as it was cut. Of the compound's crystals that we calculated, each turned and strained to fit, the nearest to its middle is monoclinic (P2₁/c), with the atoms a root-mean-square 0.03 Å off, and the next is non-polar orthorhombic (Pbcn), at 0.42 Å.", "energies": {"about": "The film's energy over that of its crystal and the gases, for the area of its two faces, so it's their mean. The cell takes up 4 HF and gives off 2 H2O, as free molecules at 0 K.", "excess_energy_J_per_m2": {"r²SCAN+rVV10": 0.011, "r²SCAN": -0.23, "PBEsol": -0.161, "LDA": -0.082, "one-shot HSE06": -0.265, "HSE06": -0.268}, "the_compound's_usual_phase": "monoclinic (P2₁/c)", "the_film's_energy_over_that_phase's_crystal_and_the_gases_meV_per_cation": {"r²SCAN+rVV10": 42.4, "r²SCAN": -8.0, "PBEsol": 11.4, "LDA": 21.2, "one-shot HSE06": -6.3, "HSE06": -6.7}, "its_own_crystal's_part_of_that_meV_per_cation": {"r²SCAN+rVV10": 39.3, "r²SCAN": 55.3, "PBEsol": 55.8, "LDA": 43.9, "one-shot HSE06": 66.7, "HSE06": 67.1}, "coverage": "3.78 × (O replaced by 2 F) per nm²", "energy_of_the_change_from_the_bare_film_eV": {"for": "each (O replaced by 2 F)", "r²SCAN+rVV10": -2.918, "r²SCAN": -2.812, "PBEsol": -2.601, "LDA": -2.993, "one-shot HSE06": -2.603, "HSE06": -2.603, "methods_agree_on_the_sign": "yes"}}, "r²SCAN+rVV10_stress": {"about": "The film's stress beyond its crystal's, as the mean of its two faces. It's positive where a face would shrink, and x is along the cell's first axis.", "excess_stress_N_per_m": {"xx": -0.96, "yy": 1.62, "xy": -1.15}}, "r²SCAN+rVV10_polarisation": {"the_crystal's_bound_charge_by_formal_charges": "0.91 e on each face of the cell (55 μC/cm²), positive on the bottom"}, "levels_eV": {"the_top's_vacuum_over_the_bottom's": {"r²SCAN+rVV10": 0.44, "r²SCAN": 0.44, "PBEsol": 0.41, "LDA": 0.4, "HSE06": 0.46}, "about_the_edges": "Against the vacuum beside each face. The film's own edges are its last filled and first empty levels, wherever in the film they lie.", "the_film's_own_edges": {"r²SCAN+rVV10": {"top": {"ionisation_energy": 8.01, "electron_affinity": 3.73}, "bottom": {"ionisation_energy": 7.57, "electron_affinity": 3.29}, "gap": 4.28}, "one-shot HSE06": {"top": {"ionisation_energy": 8.77, "electron_affinity": 3.28}, "bottom": {"ionisation_energy": 8.33, "electron_affinity": 2.84}, "gap": 5.49}, "HSE06": {"top": {"ionisation_energy": 8.78, "electron_affinity": 3.39}, "bottom": {"ionisation_energy": 8.32, "electron_affinity": 2.93}, "gap": 5.38}}}, "r²SCAN+rVV10_structure": {"about": "Coordinations are Hoppe's effective ones, with their weighted bond lengths. An anion's charge is Bader's, with its hydrogens'. A face's anions are those down to 1.2 Å under its outer layer of cations.", "space_group_within_0.05_A": "P1", "its_cut_leaves_two_like_faces": false, "the_crystal": {"coordination": 6.8, "bond_A": 2.139, "bader_charge_e": 2.67, "anions": ["4 O on 3 cations at 2.11 Å, -1.33 e", "4 O on 4 cations at 2.18 Å, -1.34 e"]}, "layers_of_cations_from_the_top": {"coordination": [6.1, 6.6, 6.7, 6.7, 6.7, 6.0], "bond_A": [2.09, 2.131, 2.132, 2.132, 2.133, 2.088], "bader_charge_e": [2.68, 2.66, 2.66, 2.66, 2.66, 2.69]}, "spacings_between_them_A": [2.632, 2.619, 2.602, 2.611, 2.578], "their_changes_from_the_crystal's_percent": [4.0, 3.5, 2.8, 3.2, 1.9], "each_face's_anions_and_any_foreign_ones_inside": {"top": ["2 F on 2 cations at 2.13 Å, -0.76 e", "1 O on 2 cations at 1.95 Å, -1.17 e", "1 O on 3 cations at 2.10 Å, -1.31 e"], "bottom": ["2 F on 2 cations at 2.14 Å, -0.76 e", "1 O on 2 cations at 1.96 Å, -1.23 e", "1 O on 3 cations at 2.10 Å, -1.31 e"]}, "cell_A": [[5.038, 0.0, 0.0], [-0.002, 5.249, 0.0], [0.0, 0.0, 29.6]], "fractional_positions": {"F": "0.8131 0.2555 0.7635; 0.3375 0.3222 0.7393; 0.2509 0.2179 0.2419; 0.1741 0.7402 0.2365", "O": "0.7432 0.7678 0.7571; 0.2507 0.8311 0.7061; 0.8863 0.2594 0.6798; 0.7898 0.7484 0.6714; 0.4335 0.1666 0.6503; 0.3206 0.6640 0.6166; 0.9733 0.2382 0.5919; 0.8702 0.7627 0.5843; 0.5224 0.3404 0.5595; 0.4013 0.8453 0.5284; 0.0522 0.2585 0.5035; 0.9495 0.7444 0.4965; 0.6025 0.1557 0.4709; 0.4753 0.6564 0.4412; 0.1317 0.2408 0.4156; 0.0272 0.7663 0.4086; 0.6869 0.3501 0.3821; 0.5544 0.8524 0.3527; 0.2063 0.2600 0.3278; 0.1081 0.7433 0.3215; 0.7555 0.1547 0.2933; 0.6437 0.6503 0.2675", "Zr": "0.9921 0.5520 0.7263; 0.6616 0.4553 0.6250; 0.1775 0.5454 0.5510; 0.8236 0.4601 0.4490; 0.3372 0.5431 0.3751; 0.9770 0.4689 0.2757", "Hf": "0.5938 0.0306 0.7164; 0.0996 0.9614 0.6398; 0.7473 0.0414 0.5369; 0.2552 0.9607 0.4630; 0.9044 0.0446 0.3605; 0.4223 0.9434 0.2857"}}, "notes_on_the_results": {"doubts": ["This film has left the phase that it was cut from, so its values are those of the lowest form that was found, and its energy for each area isn't that phase's surface energy. ", "The bare film leaves this phase, so the energy of the change from it includes that, and is only rough. "]}, "run_times": ["a crystal's r²SCAN+rVV10 relaxation in VASP, with steps from PET-MAD, 6 runs (12 to 24 atoms): 219 to 776 s each on 16 vCPUs (AMD EPYC, Intel Xeon).", "a search of the faces with the learned potential PET-MAD, 5 runs (36 to 38 atoms): 232 to 459 s each on 16 vCPUs (AMD EPYC).", "a film's r²SCAN+rVV10 relaxation in VASP, with steps from PET-MAD, 16 runs (36 to 38 atoms): 640 to 4,136 s each on 16 vCPUs (AMD EPYC, Intel Xeon).", "relaxations with the learned potential PET-MAD, 5 runs (36 to 38 atoms): 29 to 91 s each on 8 vCPUs (AMD EPYC, Intel Xeon).", "a film's single points in VASP, in r²SCAN+rVV10, r²SCAN, PBEsol and the LDA, with Bader's charges by critic2, 2 runs (36 to 38 atoms): 469 to 571 s each on 16 vCPUs (Intel Xeon).", "a film's one-shot HSE06 single point in VASP, after one in r²SCAN+rVV10, 2 runs (36 to 38 atoms): 390 to 454 s each on 16 vCPUs (AMD EPYC, Intel Xeon).", "a film's HSE06 single point in VASP, after one in r²SCAN+rVV10, 2 runs (36 to 38 atoms): 1,833 to 2,094 s each on 32 vCPUs (AMD EPYC, Intel Xeon).", "a crystal's single points in VASP, in r²SCAN+rVV10, r²SCAN, PBEsol and the LDA, with Bader's charges by critic2 (12 atoms): 192 s on 8 vCPUs (AMD EPYC).", "a crystal's one-shot HSE06 single point in VASP, after one in r²SCAN+rVV10, 3 runs (12 atoms): 125 to 210 s each on 8 vCPUs (AMD EPYC).", "a crystal's HSE06 single point in VASP, after one in r²SCAN+rVV10 (12 atoms): 576 s on 16 vCPUs (Intel Xeon).", "a crystal's single points in VASP, in r²SCAN+rVV10, r²SCAN, PBEsol and the LDA, with Bader's charges by critic2, 2 runs (12 atoms): 215 to 322 s each on 16 vCPUs (AMD EPYC).", "a crystal's HSE06 single point in VASP, after one in r²SCAN+rVV10, 2 runs (12 atoms): 929 to 1,308 s each on 32 vCPUs (AMD EPYC).", "a molecule's r²SCAN+rVV10 relaxation in VASP, and its single points in the other functionals, 2 runs (2 to 3 atoms): 457 to 496 s each on 16 vCPUs (AMD EPYC)."]}